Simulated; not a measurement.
{"formula": "LiI", "space_group": "P6_3mc", "property": "effective masses", "method": {"name": "r²SCAN+rVV10 without spin–orbit coupling or phonons, as the bare bands' conductivity masses, averaged over each edge's carriers at 300 K", "program": "The DFT code and BoltzTraP2 26.3.1", "known_error": "In our tests against HSE06 with spin–orbit coupling, r²SCAN's mean masses were 8% off for the electrons of 12 semiconductors and 13% off for the holes of nine, which were mostly too light."}, "notes": ["A carrier's mass is the harmonic mean over directions.", "The distance to the next band is the least at one k-point, among the states within 0.1 eV of the edge.", "Spin–orbit coupling on its heavy atoms can change the masses markedly.", "The remaining notes are on the crystal's structure and ground state.", "The gap of a halide in r²SCAN+rVV10 is typically 25 to 35% too narrow, by our tests.", "With spin–orbit coupling a gap in r²SCAN+rVV10 is usually too narrow, so it needn't be nearer the real one than the gap without."], "values": {"electron_mass_mₑ": 0.36, "electron_masses_by_direction_mₑ": {"in the ab plane": 0.36, "along c": 0.35}, "electron_density_of_states_mass_mₑ": 0.35, "effective_density_of_conduction_states_at_300_K_per_cm3": 5.2e+18, "conduction_bottom_at": "Γ", "distance_to_the_next_conduction_band_eV": 1.07, "hole_mass_mₑ": 1.9, "hole_masses_by_direction_mₑ": {"in the ab plane": 2.3, "along c": 1.5}, "hole_density_of_states_mass_mₑ": 3.0, "effective_density_of_valence_states_at_300_K_per_cm3": 1.3e+20, "valence_top_at": "Γ", "distance_to_the_next_valence_band_eV": 0.0}, "structure": {"cell": {"a": 4.503, "c": 7.311}, "sites": [["Li", "2b", "1/3", "2/3", 0], ["I", "2b", "1/3", "2/3", 0.377]], "relaxed_in": "r²SCAN+rVV10", "starting_structure": "a calculated one from the Materials Project"}, "ground_state": {"method": "r²SCAN+rVV10", "program": "dft", "energy_above_hull_meV_per_atom": 0, "magnetic_order": "none"}, "run_times": {"this_property": ["r²SCAN+rVV10 single point with band energies, 3 runs (4 atoms, 100 k-points): from 7 s (bands at 53 k-points) to 8 s (bands at 140 k-points) on 4 vCPUs (AMD EPYC), summing to 23 s.", "r²SCAN+rVV10 single point with band energies, 2 runs (4 atoms, 100 k-points, bands at 320 k-points): 5 to 7 s each on 16 vCPUs (AMD EPYC).", "BoltzTraP2, band interpolation and Boltzmann transport (4 atoms, 6 bands, 217 irreducible k-points): 6 s on 4 vCPUs (AMD EPYC).", "Together these used 5.1 vCPU-minutes."]}}